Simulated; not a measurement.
{"formula": "GaSiAsSe", "space_group": "P3m1", "property": "spin–orbit splittings at the band edges", "method": {"name": "r²SCAN with spin–orbit coupling", "program": "dft", "known_error": "In our tests on 11 semiconductors with no atom heavier than tellurium, r²SCAN's split-off energies were typically 5% under the measured ones (in Carrier and Wei, arXiv:cond-mat/0403409), while its gaps are usually too narrow, and its spin splittings have had only one test against measurement (Sakano et al., arXiv:1205.3005)."}, "notes": ["The bands, and so the gap, were made self-consistent with spin–orbit coupling, with no atom moved."], "caution": "The crystal's structure or ground state is in some doubt; see the notes after the results.", "structure": {"cell": {"a": 3.72, "c": 7.941}, "sites": [["Ga", "1a", 0, 0, 0], ["Si", "1a", 0, 0, 0.2999], ["As", "1b", "1/3", "2/3", 0.4336], ["Se", "1c", "2/3", "1/3", 0.8538]], "relaxed_in": "r²SCAN+rVV10", "starting_structure": "a calculated one from the Alexandria database"}, "values": {"r²SCAN_gap_without_the_coupling_eV": 1.09, "r²SCAN_gap_with_the_coupling_eV": 1.08, "valence_top_at": "A", "conduction_bottom_at": "L", "valence_spin_splitting_meV": 0, "valence_spin_splitting_coefficient_α_eV_Å": 0.08, "conduction_spin_splitting_meV": 0, "conduction_spin_splitting_coefficient_α_eV_Å": 0.17}, "ground_state": {"method": "r²SCAN+rVV10", "program": "dft", "energy_above_hull_meV_per_atom": 39, "magnetic_order": "none"}, "notes_on_the_results": {"notes": ["Without the coupling, neither edge is a threefold level that lies clear of the other bands, so no split-off energy is given.", "Spins at the valence edge: the band's two branches lie within 1 meV of each other. Near A they part by 2αk, with a linear coefficient α of 0.08 eV Å across [0 0 1] and next to nothing along it. The spins circle round the point at right angles to k, in Rashba's pattern. Their component along any one axis makes up at most 50% of their squared length, with each direction of k weighted by its splitting squared. Rashba's pattern makes up 100% of the spins' squared length, with the same weights.", "Spins at the conduction edge: the band's two branches lie within 1 meV of each other. Near L they part by 2αk, with a linear coefficient α of 0.17 eV Å roughly along [2 1 0], 0.06 along [0 1 0], and next to nothing at right angles to both. The spins mix Rashba's pattern with Dresselhaus's. Their component along any one axis makes up at most 90% of their squared length, with each direction of k weighted by its splitting squared. The points that are equivalent to it, or nearly, have other axes, and over them all the share is 45%. Rashba's pattern makes up 51% of the spins' squared length, with the same weights.", "The remaining notes are on the crystal's structure and ground state.", "At its size, the gap in r²SCAN+rVV10 is typically 20 to 40% too narrow, by our tests, and can be under half the real one."]}, "run_times": {"this_property": ["r²SCAN single point, 2 runs (4 atoms): 6 s (108 k-points) and 11 s (500 k-points) on 4 vCPUs (AMD EPYC).", "r²SCAN single point with band energies, 2 runs (4 atoms, 108 k-points): 9 s (bands at 24 k-points) and 10 s (bands at 70 k-points) on 4 vCPUs (AMD EPYC).", "r²SCAN+SOC single point with band energies (4 atoms, 108 k-points, with a search for the band edges over many further k-points): 10 s on 16 vCPUs (AMD EPYC).", "Together these used 5.1 vCPU-minutes."]}}